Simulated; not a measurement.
{"formula": "Cu2Si", "space_group": "P-62m", "property": "electric field gradients and quadrupole couplings", "method": {"name": "r²SCAN", "program": "dft", "known_error": "In our tests on 74 crystals, 83 quadrupole couplings of various elements lay typically 10% from the measured ones, and within 25% four times in five, though small ones can be far off."}, "notes": ["The gradients are for atoms at rest. Vzz is the tensor's principal value of largest size. A coupling is the size of eQVzz/h, for the isotope's tabulated quadrupole moment Q (Stone, IAEA, INDC(NDS)-0833, 2021). A site's number counts its element's sites in the structure's order."], "caution": "Some of these results are doubtful; see the notes after them.", "values": {"sites": {"Cu1": {"Vzz_1e21_V_per_m2": 1.29, "asymmetry": 0.09, "Vzz_axis": "at right angles to c", "isotope": "63Cu", "quadrupole_coupling_size_MHz": 6.86, "highest_NQR_line_MHz": 3.43}, "Cu2": {"Vzz_1e21_V_per_m2": -1.42, "asymmetry": 0.75, "Vzz_axis": "along c (towards a neighbouring Cu)", "isotope": "63Cu", "quadrupole_coupling_size_MHz": 7.54, "highest_NQR_line_MHz": 4.11}, "Si1": {"Vzz_1e21_V_per_m2": 2.56, "asymmetry": 0.0}, "Si2": {"Vzz_1e21_V_per_m2": 2.3, "asymmetry": 0.0}}}, "structure": {"cell": {"a": 6.891, "c": 2.636}, "sites": [["Cu", "3f", 0.3697, 0, 0], ["Cu", "3g", 0.7018, 0, 0.5], ["Si", "1a", 0, 0, 0], ["Si", "2d", "1/3", "2/3", 0.5]], "relaxed_in": "r²SCAN", "starting_structure": "a calculated one from the Alexandria database"}, "ground_state": {"method": "r²SCAN", "program": "dft", "energy_above_hull_meV_per_atom": 96, "magnetic_order": "none"}, "notes_on_the_results": {"notes": ["By Löwdin's projections, Cu1's d orbitals hold 9.73 electrons, and dxy + dx²−y² − (dxz + dyz)/2 − dz² is +0.04, with z along the axis of Vzz; Cu2's d orbitals hold 9.73 electrons, and dxy + dx²−y² − (dxz + dyz)/2 − dz² is −0.04, with z along the axis of Vzz. These counts move charge from anions to cations, so they compare only between sites with like neighbours, and to about 0.03 electron. A positive imbalance makes Vzz more positive, but uneven p orbitals, which aren't counted, often outweigh it.", "At Si1 and Si2, a coarser mesh of k-points may change the gradient by up to a quarter, or by 0.04 × 10²¹ V/m² where it is small."]}, "run_times": {"this_property": ["r²SCAN single point with electric field gradients (9 atoms, 4,464 k-points): 25 s on 16 vCPUs (AMD EPYC).", "r²SCAN single point with electric field gradients (9 atoms, 1,944 k-points): 44 s on 4 vCPUs (AMD EPYC).", "r²SCAN single point (9 atoms, 931 k-points): 31 s on 4 vCPUs (AMD EPYC).", "Together these used 12 vCPU-minutes."]}}